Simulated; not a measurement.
{"formula": "Sr4CdF10", "space_group": "I4/m", "property": "electric field gradients and quadrupole couplings", "method": {"name": "r²SCAN", "program": "dft", "known_error": "In our tests on 74 crystals, 83 quadrupole couplings of various elements lay typically 10% from the measured ones, and within 25% four times in five, though small ones can be far off."}, "notes": ["The gradients are for atoms at rest. Vzz is the tensor's principal value of largest size. A coupling is the size of eQVzz/h, for the isotope's tabulated quadrupole moment Q (Stone, IAEA, INDC(NDS)-0833, 2021). A site's number counts its element's sites in the structure's order.", "The remaining notes are on the crystal's structure and ground state.", "The gap of a halide in r²SCAN is typically 25 to 35% too narrow, by our tests."], "structure": {"cell": {"a": 9.024, "c": 5.714}, "sites": [["Sr", "8h", 0.2024, 0.3993, 0], ["Cd", "2a", 0, 0, 0], ["F", "4d", 0, 0.5, 0.25], ["F", "16i", 0.0972, 0.1931, 0.2408]], "relaxed_in": "r²SCAN", "starting_structure": "a calculated one from the Alexandria database"}, "values": {"sites": {"Sr": {"Vzz_1e21_V_per_m2": 1.08, "asymmetry": 0.79, "Vzz_axis": "at right angles to c", "isotope": "87Sr", "quadrupole_coupling_size_MHz": 7.97, "highest_NQR_line_MHz": 1.26}, "Cd": {"Vzz_1e21_V_per_m2": 0.064, "asymmetry": 0.0}, "F1": {"Vzz_1e21_V_per_m2": -0.23, "asymmetry": 0.0}, "F2": {"Vzz_1e21_V_per_m2": 2.92, "asymmetry": 0.09}}}, "ground_state": {"method": "r²SCAN", "program": "dft", "energy_above_hull_meV_per_atom": 14, "magnetic_order": "none"}, "run_times": {"this_property": ["r²SCAN single point with electric field gradients (15 atoms, 160 k-points): 13 s on 4 vCPUs (Intel Xeon)."]}}